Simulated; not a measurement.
{"formula": "Sr3Ga4O9", "space_group": "P-1", "property": "dielectric response", "method": {"name": "r²SCAN perturbation theory, at 0 K", "program": "dft", "known_error": "In our tests against measurements, in r²SCAN, electronic permittivities of main-group and closed-shell compounds were typically 4% too high (65 crystals), and static ones under 20 were 4% off (85, mostly measured at room temperature)."}, "notes": ["The indices and the reflectance, at normal incidence, hold well below the gap and above the vibrations, and the polarisability is by Clausius and Mossotti's relation. A single permittivity is a mean over directions, and the single index and the reflectance follow from the mean electronic permittivity. The principal indices are listed lowest first, and the birefringence is their spread.", "Tensors have x along a and y in the plane of a and b, and a Born tensor is that of the atom at its site's listed position, with a row for each direction of the field. An element's sites are numbered in the structure's order.", "The listed frequencies are harmonic, at Γ and transverse, with each degenerate set given once. Stability away from Γ wasn't calculated.", "The remaining notes are on the crystal's structure and ground state.", "The gap in r²SCAN is typically 20 to 30% too narrow, by our tests."], "values": {"static_permittivity": 9.33, "electronic_permittivity": 3.13, "ionic_permittivity": 6.2, "refractive_index": 1.77, "principal_refractive_indices": [1.759, 1.768, 1.777], "birefringence": 0.019, "reflectance_below_the_gap": 0.077, "electronic_polarisability_Å3_per_formula_unit": 24.0, "static_permittivity_tensor": [[9.93, -0.33, 0.23], [-0.33, 9.54, 0.41], [0.23, 0.41, 8.52]], "electronic_permittivity_tensor": [[3.1, 0.01, 0.01], [0.01, 3.14, -0.02], [0.01, -0.02, 3.14]], "born_charges_e": [{"site": "Sr1", "mean": 2.45, "tensor": [[2.64, -0.15, -0.15], [-0.11, 2.39, 0.11], [-0.24, 0.13, 2.33]]}, {"site": "Sr2", "mean": 2.4, "tensor": [[2.52, -0.04, -0.03], [-0.04, 2.38, 0.05], [-0.03, 0.06, 2.3]]}, {"site": "Sr3", "mean": 2.42, "tensor": [[2.43, 0.23, -0.05], [0.18, 2.28, 0.01], [0.08, -0.05, 2.56]]}, {"site": "Ga1", "mean": 2.58, "tensor": [[2.51, -0.12, 0.2], [-0.04, 2.46, -0.1], [0.01, 0.04, 2.77]]}, {"site": "Ga2", "mean": 2.6, "tensor": [[2.34, 0, 0.22], [0.03, 2.87, 0.22], [0.09, -0.23, 2.6]]}, {"site": "Ga3", "mean": 2.59, "tensor": [[2.45, 0.03, -0.01], [0.05, 2.7, -0.46], [0.2, -0.22, 2.61]]}, {"site": "Ga4", "mean": 2.5, "tensor": [[2.21, 0.13, 0.03], [-0.01, 2.64, 0.05], [0.14, 0.12, 2.65]]}, {"site": "O1", "mean": -1.98, "tensor": [[-2.31, 0.16, 0.09], [0.2, -1.72, 0.13], [0.18, 0.05, -1.92]]}, {"site": "O2", "mean": -1.91, "tensor": [[-2.14, 0.01, 0.08], [0, -2.25, 0.17], [0.06, 0.16, -1.35]]}, {"site": "O3", "mean": -1.98, "tensor": [[-1.61, 0.44, -0.18], [0.36, -1.87, 0.12], [-0.17, 0.21, -2.46]]}, {"site": "O4", "mean": -1.95, "tensor": [[-1.92, -0.06, 0.12], [0, -2.22, 0.34], [0.03, 0.31, -1.71]]}, {"site": "O5", "mean": -1.93, "tensor": [[-1.93, -0.14, 0.2], [-0.1, -1.97, -0.07], [0.2, -0.08, -1.89]]}, {"site": "O6", "mean": -1.95, "tensor": [[-1.69, -0.38, -0.26], [-0.38, -1.89, -0.31], [-0.29, -0.23, -2.28]]}, {"site": "O7", "mean": -1.93, "tensor": [[-1.76, 0.22, 0.08], [0.21, -2.27, -0.26], [0.09, -0.24, -1.75]]}, {"site": "O8", "mean": -1.95, "tensor": [[-1.91, -0.1, -0.39], [-0.12, -1.58, 0.05], [-0.48, -0.02, -2.37]]}, {"site": "O9", "mean": -1.95, "tensor": [[-1.83, -0.22, 0.05], [-0.24, -1.94, -0.03], [0.11, 0.01, -2.09]]}], "infrared_active_frequencies_cm-1": [79, 87, 92, 99, 117, 119, 125, 130, 137, 162, 166, 173, 181, 193, 201, 213, 220, 227, 230, 244, 260, 272, 277, 293, 299, 306, 337, 353, 387, 456, 466, 493, 499, 515, 532, 569, 595, 628, 637, 652, 674, 705, 707, 750, 755], "permittivity_that_each_adds": [0.41, 0.09, 0.69, 0.39, 0.19, 0.06, 0.21, 0.12, 0.16, 0.13, 0.26, 0.07, 0.21, 0.07, 0.14, 0.11, 0.03, 0.07, 0.08, 0.06, 0.09, 0.13, 0.02, 0.45, 0.05, 0.47, 0.01, 0.24, 0.11, 0.07, 0.02, 0.05, 0.27, 0.09, 0.06, 0.08, 0.09, 0.11, 0.03, 0.06, 0.11, 0.01, 0.01, 0.01, 0.01], "other_optical_frequencies_cm-1": [62, 74, 78, 85, 90, 105, 112, 119, 123, 125, 130, 138, 146, 154, 174, 175, 187, 195, 197, 218, 225, 238, 251, 258, 271, 281, 297, 314, 333, 338, 381, 398, 453, 469, 508, 514, 533, 546, 562, 599, 626, 632, 649, 657, 673, 711, 751, 755], "highest_polar_longitudinal_frequency_cm-1": 768}, "structure": {"cell": {"a": 6.753, "b": 8.036, "c": 9.719, "alpha": 85.11, "beta": 72.59, "gamma": 74.34}, "sites": [["Sr", "2i", 0.0589, 0.0523, 0.1887], ["Sr", "2i", 0.1852, 0.5687, 0.1771], ["Sr", "2i", 0.3129, 0.2151, 0.4609], ["Ga", "2i", 0.2511, 0.7498, 0.4433], ["Ga", "2i", 0.3356, 0.5515, 0.7335], ["Ga", "2i", 0.3907, 0.1707, 0.8005], ["Ga", "2i", 0.4388, 0.8052, 0.9189], ["O", "2i", 0.0197, 0.8169, 0.3759], ["O", "2i", 0.2063, 0.3733, 0.7627], ["O", "2i", 0.2168, 0.7409, 0.6383], ["O", "2i", 0.2425, 0.0155, 0.8984], ["O", "2i", 0.2921, 0.2426, 0.2028], ["O", "2i", 0.3012, 0.6359, 0.9123], ["O", "2i", 0.377, 0.5223, 0.3711], ["O", "2i", 0.4106, 0.8009, 0.1142], ["O", "2i", 0.4366, 0.8975, 0.3849]], "relaxed_in": "r²SCAN", "starting_structure": "a calculated one from the Materials Project"}, "ground_state": {"method": "r²SCAN", "program": "dft", "energy_above_hull_meV_per_atom": 0, "magnetic_order": "none"}, "notes_on_the_results": {"notes": ["Of the 6.20 that the ions add to the mean permittivity, 0.69 comes from the vibration at 92 cm⁻¹ (kinetic energy 58% Sr, 28% O and 14% Ga). The lowest vibration that adds 0.1 or more is at 79 cm⁻¹ (58% Sr and 33% O), and adds 0.41. The polar vibrations' mean frequency, weighted by what each adds and taken over inverse squares, is 143 cm⁻¹.", "The lowest optical vibration's kinetic energy is 49% Sr, 30% Ga and 21% O, and the highest one's 94% O.", "The structure's symmetry forbids piezoelectricity."]}, "run_times": {"this_property": ["r²SCAN DFPT Γ-point phonons, permittivity and Born charges with their ground state (32 atoms, 24 k-points, 64-point k-mesh for the field's response in a reduced basis): 63 min on 16 vCPUs (AMD EPYC)."]}}